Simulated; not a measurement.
{"property": "capture of carriers at a defect's level", "host": "monoclinic HfO₂", "formula": "HfO2", "space_group": "P2_1/c", "defect": "Mg on a site of Hf next to an interstitial H", "symbol": "Mg_Hf–H_i", "level": "(+1/0)", "series": ["Capture at the levels of Mg_Hf–H_i in monoclinic HfO₂", "Capture at the (+1/0) level of Mg_Hf in monoclinic HfO₂, alone and with a neighbouring defect", "Capture at the (+1/0) level of H_i in monoclinic HfO₂, alone and with a neighbouring defect"], "method": "Every value is calculated by DFT, and not measured, in our plane-wave PAW DFT code. Each is under its method's name: the screened hybrid HSE06; DD-r²SCAN, which is r²SCAN with a share of 1/ε∞ = 0.22 of unscreened exact exchange; the middle-range hybrid HISS; or plain r²SCAN, whose gap is too narrow. The cell has 144 sites, on r²SCAN's lattice, with one mean-value k-point and smooth cutoffs centred on 510 eV (HSE06 and HISS) and 540 eV (DD-r²SCAN and r²SCAN). Each charge's start came from a search of many sites, shapes and spins in r²SCAN and HSE06, on an earlier build. HSE06 relaxed those starts. To find two states that a downhill path joins, one charge's structure is then given the other charge and relaxed. Each method relaxed both states at those spins, and followed each along the line through the minima, with closed shells kept unpolarised. Lower electronic states were searched for at both minima's structures, and not at the other points. The points take a looser SCF tolerance than the default, which moved a test's energy by under 0.2 meV. Where the carrier leaves its orbital on the defect, the difference of the two curves is extended as a straight line. Levels have Kumagai and Oba's correction (Phys. Rev. B 89, 195205), and count from that method's own band edges. The ions beyond the cell are added, as a second vibration that a point charge displaces, to the relaxation energies, Huang–Rhys factors, light, barriers and cross-sections. Cross-sections follow Alkauskas, Yan and Van de Walle (Phys. Rev. B 90, 075202), on each method's anharmonic curves. All take HSE06's electron–phonon coupling with the bands within 26 meV of the edge, uncorrected for the cell's charge, and a point charge's Sommerfeld factor at HSE06's harmonic mean mass. That analysis is by our own code. There is no spin–orbit coupling, dispersion term, vibrational entropy or narrowing of the gap by vibrations.", "lab_check": {"result": "This kind missed most of the marks that were set before it was compared with measurements. Only its levels passed. The figures are HSE06's, mostly for Si, Ge and GaN, and no gate oxide or silicon nitride was checked.", "levels": "Passed in HSE06 and DD-r²SCAN, and missed in the other two. 55 of 57 were found, and missed by 0.13 eV on average (10% of the gap), and by up to 0.67. DD-r²SCAN's missed by 0.13, HISS's by 0.18 and r²SCAN's by 0.28. Differences within a host missed by 0.14 eV, which is 90% of their mean size, though those over 0.2 eV had the right sign in 93% of pairs. The only three in oxides (Ga₂O₃ and ZnO) were all about 0.4 eV too shallow (34 to 71% of their depth). HSE06's gaps of GaN and AlN are 8% too narrow, and the other hybrids' 5 to 16% too wide. Oxides' gaps may be further off.", "relaxation_energies": "Missed. 20 were too large by 0.17 eV on average (53% of the measured mean), as an offset and not a factor, and the other hybrids' were larger still. In GaN about 0.07 eV of that comes from how the measured ones are defined. Changes within a host were good to 28%, and those over 0.1 eV had the right sign in 96% of pairs. Ten phonon energies were 37% too low, largely as they leave out the ions beyond the cell.", "light": "Missed. All 16 energies were too low, by 0.45 eV on average (17%; DD-r²SCAN's missed by 12% and HISS's by 11%) and by up to 1.3 in ZnO, though changes over 0.2 eV within a host all had the right sign. Ten widths in GaN were within 11% on average, but their order was unreliable.", "cross_sections": "Missed badly. 30 of 44 got a value. The 16 that release under three times their relaxation energy were off by a median factor of 10, and by up to 10⁵. The other 14 were off by a median factor of about 6,000, and by up to 10¹⁰ or more, nearly all too low, as were all 7 at attractive centres.", "barriers": "Missed. The cross-sections' own had a value for only 11, which missed by 0.02 eV on average, or as much as their size. Of the 16 classical barriers on the curves, 8 were under 0.1 eV, and the rest were 0.12 to 2.3 eV. So a high barrier or a small cross-section here doesn't show that the real capture is slow."}, "known_error": "A random sample, of 69 levels of 25 defects, was repeated in HSE06 in a cell about twice as large, at one k-point. In gaps over 2 eV the levels moved by 0.3% of the gap on average, the relaxation energies by 1.5% of their mean and the barriers by 5% of theirs. In narrower gaps those were 1.3%, 7% and 27%, the last mostly in a few cases. Cross-sections typically moved under twofold, but at worst by over 10⁵ (in Ge). By the later, fuller set of those repeats, about one in nine distances between the minima, and one in seven Huang–Rhys factors, moved by 10% or more. Searching 26 crossings in all coordinates changed their barriers by about 20% of their mean, and lowered 5 by over 0.1 eV. In a small cell, VASP's HSE06 repeated 172 sums of the two relaxation energies to 0.3% of their mean in the wider gaps, and to 0.5% in the narrower. In one more it ended in another electronic state, and was 55% higher. A barrier that rests on an extended curve is rough. Searching 61 defects again, with three times the random moves, found a lower state at 7 of their 183 stable charges (4%).", "definitions": "Q is the mass-weighted distance along the straight line from the higher charge's minimum (x = 0) to the lower's (x = 1). A charge's relaxation energy is its energy at the other's structure above its own minimum. Its phonon energy is from the cell's curvature along Q about that minimum, and its Huang–Rhys factor counts the phonons in its relaxation. A barrier on the curves is the least classical energy at which the two states meet, with the carrier at its band's edge. Tunnelling or a crossing off the line can make a real activation energy far lower, and a repulsive centre's field adds to it. Marcus's is (released − λ)²/4λ, for the mean relaxation energy λ, where the two are within twofold. A capture is inverted if it releases more than the final charge's relaxation energy. Light's energies are vertical ones, between the level and that band's edge. They're given where they lie in the gap and both charges keep the carrier on the defect, and don't show that it glows. A width is at half height, for a Gaussian. It takes one vibration along the line for all those in the cell, and so is narrower than they would give wherever soft and stiff ones both take part. A cross-section is for direct capture by many phonons alone, into one final structure, and is the coefficient over √(3kT/m), with the density-of-states mass. It leaves out capture through excited or hydrogen-like states, other vibrations, Auger capture and light, so a real one can be far larger. The carrier is taken to be in its band, though many oxides trap holes by themselves. A host's atom between the sites, with an empty site beside it, has sometimes just swung aside by about 1 Å, with its bonds whole. A small v is a vacancy.", "notes_with_values_in_HSE06_unless_they_name_another_method": ["In this host HSE06 traps a hole with no defect, about 0.11 eV from its band's edge. So a defect binds one only by as much as its level is deeper than that.", "Some of these results are doubtful; see the notes after them."], "band_gap_eV": {"HSE06": 5.72, "DD-r²SCAN": 6.58, "HISS": 6.58, "r²SCAN": 4.59}, "level_above_valence_band_eV": {"HSE06": 1.44, "DD-r²SCAN": 1.65, "HISS": 1.95, "r²SCAN": 0.38}, "distance_between_the_minima_u½Å": {"HSE06": 4.12, "DD-r²SCAN": 4.47, "HISS": 4.62, "r²SCAN": 4.33}, "longest_move_of_an_atom_Å": {"HSE06": 0.65, "DD-r²SCAN": 0.7, "HISS": 0.72, "r²SCAN": 0.72}, "part_of_each_relaxation_energy_from_ions_beyond_the_cell_eV": 0.28, "states": [{"charge": 1, "net_spin_μB": 0, "structure_in_HSE06": "One Mg lies on a 7-fold site of Hf, with 6 O at 2.00 to 2.24 Å and 1 H at 2.08 Å. One H lies between the sites, with 1 O at 0.99 Å. Those two atoms are 2.08 Å apart. Of the host's other atoms, these have drawn together: O–O from 2.79 to 1.45 Å.", "relaxation_is_a_rough_one_from_an_extended_curve_in": "HISS and r²SCAN", "relaxation_energy_eV": {"HSE06": 2.47, "DD-r²SCAN": 2.67, "HISS": 3.53, "r²SCAN": 2.55}, "phonon_energy_meV": {"HSE06": 78, "DD-r²SCAN": 76, "HISS": 83, "r²SCAN": 70}, "Huang_Rhys_factor": {"HSE06": 31.0, "DD-r²SCAN": 35.0, "HISS": 43.0, "r²SCAN": 36.0}}, {"charge": 0, "net_spin_μB": 1, "structure_in_HSE06": "One Mg lies on a 7-fold site of Hf, with 7 O at 2.03 to 2.56 Å and 1 H at 2.09 Å. One H lies between the sites, with 1 O at 0.99 Å. Those two atoms are 2.09 Å apart.", "relaxation_is_a_rough_one_from_an_extended_curve_in": "HSE06, DD-r²SCAN and HISS", "relaxation_energy_eV": {"HSE06": 4.29, "DD-r²SCAN": 4.44, "HISS": 4.76, "r²SCAN": 3.96}, "phonon_energy_meV": {"HSE06": 29, "DD-r²SCAN": 28, "HISS": 29, "r²SCAN": 24}, "Huang_Rhys_factor": {"HSE06": 140.0, "DD-r²SCAN": 150.0, "HISS": 160.0, "r²SCAN": 150.0}}], "electron_capture": {"reaction": "Mg_Hf–H_i(+1) + e⁻ → Mg_Hf–H_i(0)", "centre": "attractive", "energy_released_eV": {"HSE06": 4.28, "DD-r²SCAN": 4.93, "HISS": 4.62, "r²SCAN": 4.21}, "barrier_rests_on_an_extended_curve_in": "HSE06, DD-r²SCAN, HISS and r²SCAN", "barrier_on_the_curves_eV": {"HSE06": 0.0, "DD-r²SCAN": "0.0 to 0.2, by where the extension begins", "HISS": 0.0, "r²SCAN": 0.01}, "Marcus's_barrier_eV": {"HSE06": 0.06, "DD-r²SCAN": 0.13, "HISS": 0.01, "r²SCAN": 0.07}, "emitted_light_eV": {"r²SCAN": 0.24}, "no_cross_section": "No usable electron–phonon coupling was obtained."}, "hole_capture": {"reaction": "Mg_Hf–H_i(0) + h⁺ → Mg_Hf–H_i(+1)", "centre": "neutral", "energy_released_eV": {"HSE06": 1.44, "DD-r²SCAN": 1.65, "HISS": 1.95, "r²SCAN": 0.38}, "barrier_rests_on_an_extended_curve_in": "r²SCAN", "Marcus's_barrier_eV": {"HSE06": 0.28, "DD-r²SCAN": 0.25, "HISS": 0.29, "r²SCAN": 0.64}, "absorbed_light_that_frees_the_carrier_eV": {"r²SCAN": 4.34}, "no_cross_section": "No usable electron–phonon coupling was obtained."}, "agreement_between_methods": {"the_level_lies": {"in the gap's lower half": "HSE06, DD-r²SCAN, HISS and r²SCAN"}, "the_lower_barrier_on_the_curves_is": {"the electron's": "HSE06, HISS and r²SCAN"}, "the_electron's_capture_is": {"not inverted": "HSE06 and HISS", "inverted": "DD-r²SCAN and r²SCAN"}, "the_hole's_capture_is": {"not inverted": "HSE06, DD-r²SCAN, HISS and r²SCAN"}, "range_of_λ_among_the_hybrids_as_percent_of_its_mean": 21}, "atoms_in_HSE06": {"orbital_that_takes_the_carrier": "By Löwdin's projections at x = 0.5 and one k-point, which can make like atoms differ, it has 45% on O9 (mostly p) and 37% on O10 (mostly p), and 8% on the half of the atoms that is furthest from the defect.", "bonds_and_near_distances_that_change_most_Å_from_+1_to_0": ["O10–O9 1.448 → 2.342", "O9–Mg1 3.171 → 2.556", "O9–Hf3 2.923 → 3.451", "Hf2–O9 2.259 → 2.097", "O10–Hf3 2.220 → 2.074", "O10–Hf4 2.211 → 2.081"], "columns": "atom | place at x = 0, in Å from the defect's middle | move to x = 1, in Å | moments at x = 0 and 1, in μB | Bader charges likewise", "nearest_atoms": ["H1 | -0.96 0.35 0.20 | 0.00 -0.01 0.06 | 0.00 0.00 | 0.61 0.61", "Mg1 | 0.96 -0.35 -0.20 | -0.02 0.00 -0.06 | 0.00 0.01 | 1.76 1.77", "O1 | -0.51 1.22 0.34 | -0.01 -0.01 0.03 | 0.00 0.01 | -1.39 -1.39", "O2 | -0.96 -1.09 -0.64 | -0.04 -0.04 0.07 | 0.00 0.03 | -1.42 -1.40", "O3 | 1.46 -1.69 1.20 | -0.01 0.01 -0.01 | 0.00 0.00 | -1.44 -1.44", "O4 | 2.17 0.96 -1.31 | 0.08 0.00 0.02 | 0.00 0.03 | -1.46 -1.44", "O5 | 1.86 -1.77 -1.48 | 0.01 -0.01 0.00 | 0.00 0.00 | -1.43 -1.43", "O6 | 1.89 0.90 1.40 | 0.00 0.01 0.01 | 0.00 0.00 | -1.43 -1.42", "O7 | -2.80 0.96 -1.26 | -0.02 0.01 0.01 | 0.00 0.00 | -1.41 -1.41", "Hf1 | -2.22 2.47 0.15 | 0.00 0.00 0.00 | 0.00 0.00 | 2.76 2.76", "O8 | -3.23 0.88 1.37 | 0.00 0.00 0.00 | 0.00 0.00 | -1.41 -1.41", "Hf2 | -1.78 -0.65 -2.50 | 0.00 0.00 0.04 | 0.00 0.01 | 2.76 2.76", "O9 | 0.10 0.42 -3.15 | -0.09 0.03 0.65 | 0.00 0.66 | -0.72 -0.92", "O10 | 0.18 1.01 -4.47 | 0.19 0.24 -0.20 | 0.00 0.22 | -0.76 -1.24", "Hf3 | 1.68 -0.26 -5.52 | -0.06 0.07 0.03 | 0.00 0.00 | 2.78 2.78", "Hf4 | -1.40 2.44 -5.03 | 0.09 -0.03 0.00 | 0.00 0.00 | 2.76 2.77", "O11 | 0.79 0.61 -7.21 | 0.05 -0.09 -0.12 | 0.00 0.01 | -1.37 -1.36"]}, "curves_in_HSE06": {"columns": "x | Q in u½Å | the cell's energy in eV above its own minimum, of Mg_Hf–H_i(+1) | of Mg_Hf–H_i(0). Brackets mark a point that the curve leaves out, as one charge's electrons are changing their state there or before it, and a dash one that wasn't obtained.", "points": ["-0.36 | -1.48 | 2.660 | –", "-0.28 | -1.17 | 1.447 | –", "-0.20 | -0.83 | 0.632 | –", "-0.13 | -0.55 | 0.252 | (4.539)", "0.00 | 0.00 | 0.000 | (3.893)", "0.17 | 0.69 | 0.246 | 2.434", "0.33 | 1.37 | 0.769 | 1.294", "0.50 | 2.06 | 1.340 | 0.604", "0.67 | 2.75 | 1.799 | 0.226", "0.83 | 3.44 | (2.066) | 0.049", "1.00 | 4.12 | (2.188) | 0.000", "1.27 | 5.25 | (2.276) | 0.109", "1.64 | 6.78 | (2.579) | 0.543", "2.10 | 8.66 | – | 1.650", "2.33 | 9.62 | – | 2.639"]}, "host_crystal": {"primitive_cell_Å": ["5.1136 0.0000 -0.0068", "0.0000 5.1816 0.0000", "-0.8647 0.0000 5.2237"], "supercell_matrix": [[-1, 2, -1], [1, 2, 1], [2, -1, -1]], "nearest_image_Å": 12.4, "means_over_directions_in_r²SCAN": {"optical_permittivity": 4.55, "static_permittivity": 17.6, "mean_longitudinal_optical_phonon_meV": 83}, "masses_of_one_band_and_valley_in_HSE06": {"electron": {"density_of_states": 1.6, "harmonic_mean": 1.3}, "hole": {"density_of_states": 3.1, "harmonic_mean": 2.7}}}, "notes_on_the_results": {"notes_with_values_in_HSE06_unless_they_name_another_method": ["At the other charge's structure Mg_Hf–H_i(+1) has a lower electronic state than the one whose values are given: by 0.71 eV in HSE06 (net spin 2 μB) and 0.95 eV in DD-r²SCAN (net spin 2 μB).", "Mg_Hf–H_i(0) is never the lowest charge (a negative U), by at least 0.36 eV: +1 and -1 are equal at 1.08 eV from the valence band's edge.", "When the search's Mg_Hf–H_i(+1), which is 0.10 eV above the lowest, was given an electron, it relaxed to a state 0.07 eV above the lowest Mg_Hf–H_i(0).", "In HSE06 the relaxation energy of Mg_Hf–H_i(+1) is from a calculated point that the curves leave out, where the carrier has partly spread. The extended curve passes above it, at 3.11 eV, since the spreading lowers that point and the extension can overshoot.", "In HSE06, DD-r²SCAN, HISS and r²SCAN an atom moves by over 0.6 Å, so one straight vibration describes the change only roughly.", "In DD-r²SCAN the relaxation energy of Mg_Hf–H_i(+1) is from a calculated point that the curves leave out, where the carrier has partly spread. The extended curve passes above it, at 3.29 eV, since the spreading lowers that point and the extension can overshoot."]}, "run_times": ["HSE06 relaxation and search for lower electronic states in our DFT code, 4 runs (145 atoms): 30 to 72 s each on one H100.", "HSE06 in our DFT code: both charges' relaxations, the points of both curves, and the searches for lower electronic states (145 atoms): 320 s on one H100.", "HSE06 relaxation of the perfect supercell, and band edges in the primitive cell, in our DFT code (144 atoms): 19 s on one H200.", "HSE06 electron–phonon couplings with the band edges in our DFT code (145 atoms): 74 s on one H100.", "DD-r²SCAN in our DFT code: both charges' relaxations, the points of both curves, and the searches for lower electronic states (145 atoms): 379 s on one H100.", "DD-r²SCAN relaxation of the perfect supercell, and band edges in the primitive cell, in our DFT code (144 atoms): 17 s on one H200.", "HISS in our DFT code: both charges' relaxations, the points of both curves, and the searches for lower electronic states (145 atoms): 486 s on one H100.", "HISS relaxation of the perfect supercell, and band edges in the primitive cell, in our DFT code (144 atoms): 49 s on one H200.", "r²SCAN in our DFT code: both charges' relaxations, the points of both curves, and the searches for lower electronic states (145 atoms): 1,548 s on 32 vCPUs (AMD EPYC 9755).", "r²SCAN relaxation of the perfect supercell, and band edges in the primitive cell, in our DFT code (144 atoms): 20 s on 32 vCPUs (AMD EPYC)."]}